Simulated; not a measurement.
{"material": "amorphous Ga₀.₈Sc₀.₂O₁.₅ on 4H-SiC", "family": "amorphous insulators on GaN and silicon carbide", "design": {"channel": "4H-SiC", "host": "Ga", "guest": "Sc", "share": 0.2, "nitrogen": 0}, "what": "one cell of amorphous Ga₀.₈Sc₀.₂O₁.₅", "formula": "Ga40Sc10O75", "method": "Quenched from the melt with the learned potential PET-MAD, which also gave the vibrations, and relaxed with its cell in r²SCAN (our DFT code). The gap with vibrations is from one snapshot, so its difference from the gap at rest is noisy. A gap is at Γ. It passes over one filled level for every 20 anions, and up to as many empty ones that are spread over fewer than ten atoms. The optical permittivity is from r²SCAN in VASP.", "check_against_measurements": {"summary": "Barriers for holes were compared with 18 photoemission values from three groups, mostly of simple oxides on GaN. A change of insulator within one group's values was 0.63 eV off, against 1.03 eV for predicting no change, but among the metal oxides alone it was hardly better than predicting no change. Barriers for electrons failed the same check (1.6 eV off, no better than no change), and oxynitrides, the interface's own dipole and the other properties are unchecked.", "properties": {"barrier for holes": {"bar": "missed, with an error in a change of 0.63 eV, where 0.5 was allowed and predicting no change gives 1.03", "least_change_taken_as_resolved": "0.65 eV"}}, "failed": {"barrier for electrons": "an error in a change of 1.63 eV, against a bar of 0.50 and 1.60 for predicting no change"}}, "known_limit": "Against 12 measured cases on GaN and SiC, ten of this method's conduction edges were within about 0.8 eV, as often high as low. MgO's was about 3 eV too low, and that of an oxide of Al and Ti 1.5 eV too high. So a change in the barrier for electrons between insulators was no better than predicting none.", "caveats": ["By our own rule, a cell is partly crystallised if its cations' strongest Bragg peak is over half a perfect crystal's. Glassy ones have 0.15 to 0.4 of it, and some lie between.", "The hybrid's gaps of these glasses can miss those of real films by about 2 eV either way. Silica's is 9.9 eV against a measured 8.9 (Afanas'ev and Stesmans, 2000), and MgO's barriers on GaN are 2.3 eV for holes and 0.1 for electrons, against a measured 1.2 and 2.8 (Supardan and colleagues, 2019)."], "quench_ps": 14.4, "partly_crystallised": false, "density_g_cm3": 4.512, "optical_permittivity_zz": 3.383, "gap_ev": {"r2scan": 2.888, "hse06": 4.007, "dielectric_dependent_pbe0": 5.192, "dielectric_dependent_pbe0_with_vibrations": 5.057}, "cations": {"Ga": {"anions_around": 4.5, "median_bond_angstrom": 1.888}, "Sc": {"anions_around": 5.8, "median_bond_angstrom": 2.092}}, "largest_force_left_ev_angstrom": 0.03, "structure_from_learned_potential": {"lattice_angstrom": [[11.823, 0.0, 0.0], [0.0, 11.823, 0.0], [0.0, 0.0, 11.823]], "sites_fractional": [["Ga", 0.2076, 0.0774, 0.2151], ["O", 0.4735, 0.1048, 0.557], ["O", 0.2972, 0.3679, 0.6529], ["O", 0.7956, 0.2044, 0.1923], ["Ga", 0.7379, 0.3098, 0.0862], ["O", 0.0533, 0.1021, 0.2975], ["O", 0.2532, 0.6868, 0.6905], ["Ga", 0.0729, 0.4652, 0.2015], ["O", 0.6927, 0.3605, 0.3858], ["Sc", 0.6707, 0.0161, 0.8589], ["Ga", 0.9708, 0.9625, 0.2975], ["O", 0.3201, 0.0851, 0.0801], ["O", 0.8907, 0.2157, 0.7939], ["Ga", 0.746, 0.8501, 0.5815], ["O", 0.4692, 0.5448, 0.6635], ["Ga", 0.7434, 0.8427, 0.2996], ["O", 0.0519, 0.9546, 0.4376], ["O", 0.3045, 0.9, 0.742], ["O", 0.3876, 0.3236, 0.0688], ["O", 0.1946, 0.2851, 0.9163], ["O", 0.9875, 0.7793, 0.0352], ["Ga", 0.043, 0.9223, 0.025], ["O", 0.8957, 0.8814, 0.5964], ["Sc", 0.3624, 0.4847, 0.1306], ["O", 0.4624, 0.3227, 0.8213], ["Ga", 0.3524, 0.5929, 0.7644], ["O", 0.8088, 0.9922, 0.299], ["O", 0.2698, 0.0983, 0.3587], ["Ga", 0.5438, 0.315, 0.4136], ["O", 0.1323, 0.576, 0.3107], ["Ga", 0.5741, 0.6512, 0.6034], ["Ga", 0.6164, 0.0862, 0.4914], ["O", 0.9389, 0.8003, 0.279], ["Ga", 0.3015, 0.3223, 0.8094], ["Ga", 0.1866, 0.8021, 0.7996], ["O", 0.7229, 0.6509, 0.2558], ["Ga", 0.9759, 0.6685, 0.9185], ["Ga", 0.7964, 0.0148, 0.136], ["O", 0.1691, 0.9382, 0.1456], ["O", 0.6298, 0.2741, 0.9829], ["Ga", 0.149, 0.3417, 0.606], ["Ga", 0.2298, 0.0464, 0.7185], ["Ga", 0.1884, 0.5561, 0.9665], ["O", 0.6813, 0.0272, 0.0334], ["O", 0.7695, 0.3858, 0.7008], ["Ga", 0.995, 0.1102, 0.8557], ["O", 0.0958, 0.2285, 0.5211], ["Ga", 0.4392, 0.4073, 0.6007], ["O", 0.8802, 0.3497, 0.5249], ["Ga", 0.0017, 0.6662, 0.3308], ["O", 0.3245, 0.1626, 0.759], ["O", 0.053, 0.3599, 0.7303], ["O", 0.5128, 0.5029, 0.0328], ["O", 0.6757, 0.541, 0.5219], ["Sc", 0.7375, 0.2914, 0.8342], ["O", 0.6282, 0.9307, 0.5101], ["Ga", 0.916, 0.3144, 0.6726], ["O", 0.5677, 0.7046, 0.0924], ["Ga", 0.8753, 0.4889, 0.0612], ["O", 0.0062, 0.1835, 0.9917], ["O", 0.4313, 0.4234, 0.4396], ["O", 0.5881, 0.8768, 0.2725], ["Ga", 0.442, 0.5785, 0.3928], ["O", 0.1076, 0.4665, 0.5184], ["Ga", 0.4406, 0.6881, 0.0057], ["O", 0.3906, 0.8901, 0.4436], ["Ga", 0.1768, 0.5921, 0.4613], ["Ga", 0.2851, 0.9401, 0.032], ["O", 0.4402, 0.6854, 0.8529], ["O", 0.7583, 0.8509, 0.1357], ["O", 0.7598, 0.9204, 0.7465], ["O", 0.3212, 0.6408, 0.4695], ["O", 0.1708, 0.2231, 0.1633], ["O", 0.0818, 0.718, 0.4704], ["O", 0.0776, 0.8497, 0.6974], ["O", 0.1943, 0.4632, 0.1028], ["O", 0.6588, 0.1604, 0.7712], ["O", 0.696, 0.7223, 0.6696], ["O", 0.3098, 0.6296, 0.0566], ["O", 0.5659, 0.3168, 0.5788], ["O", 0.4791, 0.5407, 0.2491], ["Sc", 0.4641, 0.8522, 0.8093], ["Ga", 0.6164, 0.5683, 0.1587], ["O", 0.0858, 0.0866, 0.739], ["Sc", 0.33, 0.7952, 0.5827], ["Ga", 0.9788, 0.4234, 0.4316], ["Ga", 0.7379, 0.21, 0.342], ["O", 0.9579, 0.5796, 0.1815], ["O", 0.7545, 0.1509, 0.4844], ["O", 0.0176, 0.3548, 0.3024], ["Sc", 0.5922, 0.8714, 0.0837], ["Sc", 0.0186, 0.3411, 0.9205], ["O", 0.7609, 0.7701, 0.4393], ["O", 0.4777, 0.7796, 0.6497], ["O", 0.1364, 0.6874, 0.8898], ["O", 0.4181, 0.8604, 0.0061], ["O", 0.5714, 0.1727, 0.3543], ["O", 0.905, 0.5655, 0.4112], ["O", 0.2325, 0.0204, 0.5621], ["O", 0.8312, 0.3636, 0.9604], ["O", 0.9401, 0.9684, 0.892], ["Ga", 0.7358, 0.7711, 0.8145], ["Ga", 0.036, 0.8449, 0.5443], ["O", 0.5103, 0.0123, 0.8087], ["O", 0.0271, 0.5167, 0.9398], ["Sc", 0.8655, 0.7179, 0.1308], ["O", 0.5395, 0.6893, 0.4475], ["Ga", 0.2665, 0.2295, 0.0428], ["O", 0.2862, 0.4859, 0.8558], ["Ga", 0.93, 0.8893, 0.7542], ["Ga", 0.7221, 0.3912, 0.5494], ["Ga", 0.7545, 0.6139, 0.406], ["Ga", 0.5025, 0.3602, 0.9687], ["O", 0.6254, 0.8339, 0.9032], ["O", 0.7304, 0.4542, 0.143], ["O", 0.8303, 0.6224, 0.9921], ["O", 0.1724, 0.9191, 0.9238], ["O", 0.9836, 0.3736, 0.097], ["Ga", 0.1264, 0.0973, 0.4497], ["O", 0.8891, 0.7424, 0.8089], ["Sc", 0.0008, 0.2157, 0.1673], ["O", 0.9525, 0.0089, 0.1296], ["Ga", 0.5336, 0.8438, 0.4123], ["Ga", 0.3584, 0.0397, 0.4723], ["Sc", 0.4934, 0.1604, 0.7274]]}, "structure_after_r2scan": {"lattice_angstrom": [[11.909, 0.271, -0.096], [0.271, 11.706, -0.266], [-0.096, -0.266, 11.73]], "sites_fractional": [["Ga", 0.2087, 0.0836, 0.2164], ["O", 0.4659, 0.1131, 0.5593], ["O", 0.3013, 0.3653, 0.6459], ["O", 0.8003, 0.1997, 0.1829], ["Ga", 0.7412, 0.3073, 0.081], ["O", 0.0533, 0.1089, 0.2976], ["O", 0.2544, 0.6872, 0.6831], ["Ga", 0.0759, 0.4702, 0.1992], ["O", 0.6963, 0.3445, 0.3702], ["Sc", 0.6625, 0.0149, 0.8669], ["Ga", 0.9677, 0.9736, 0.2977], ["O", 0.3184, 0.0846, 0.0823], ["O", 0.8968, 0.2104, 0.7857], ["Ga", 0.7407, 0.8536, 0.5922], ["O", 0.4697, 0.5398, 0.6546], ["Ga", 0.749, 0.8499, 0.3051], ["O", 0.0409, 0.9659, 0.442], ["O", 0.3023, 0.8975, 0.7492], ["O", 0.3925, 0.322, 0.0704], ["O", 0.1984, 0.2914, 0.9187], ["O", 0.9877, 0.7771, 0.037], ["Ga", 0.0438, 0.9189, 0.0281], ["O", 0.8892, 0.888, 0.5994], ["Sc", 0.3634, 0.4883, 0.1326], ["O", 0.46, 0.3165, 0.8207], ["Ga", 0.3531, 0.5898, 0.757], ["O", 0.8027, 0.0154, 0.3036], ["O", 0.2666, 0.0985, 0.3645], ["Ga", 0.5489, 0.3113, 0.3979], ["O", 0.1306, 0.579, 0.3126], ["Ga", 0.5751, 0.6452, 0.6035], ["Ga", 0.6137, 0.0986, 0.5043], ["O", 0.9245, 0.8107, 0.2885], ["Ga", 0.3004, 0.3233, 0.8071], ["Ga", 0.1851, 0.7991, 0.7977], ["O", 0.7253, 0.6551, 0.258], ["Ga", 0.9798, 0.6636, 0.9153], ["Ga", 0.7925, 0.0237, 0.1345], ["O", 0.1713, 0.9408, 0.148], ["O", 0.6343, 0.27, 0.9761], ["Ga", 0.1505, 0.35, 0.6068], ["Ga", 0.2294, 0.0436, 0.7192], ["Ga", 0.1922, 0.5573, 0.9641], ["O", 0.6697, 0.0296, 0.0404], ["O", 0.7714, 0.3729, 0.6907], ["Ga", 0.9965, 0.1038, 0.8565], ["O", 0.0938, 0.2271, 0.5335], ["Ga", 0.4381, 0.4007, 0.5876], ["O", 0.8883, 0.3489, 0.5158], ["Ga", 0.9952, 0.6707, 0.3346], ["O", 0.3183, 0.1625, 0.757], ["O", 0.0517, 0.3618, 0.7293], ["O", 0.509, 0.5036, 0.0289], ["O", 0.6794, 0.5325, 0.516], ["Sc", 0.741, 0.284, 0.8223], ["O", 0.6243, 0.9411, 0.5237], ["Ga", 0.9236, 0.3021, 0.662], ["O", 0.5704, 0.7048, 0.0929], ["Ga", 0.8685, 0.4885, 0.0608], ["O", 0.0141, 0.1829, 0.9923], ["O", 0.4311, 0.4213, 0.4257], ["O", 0.5925, 0.882, 0.2796], ["Ga", 0.4428, 0.5798, 0.3931], ["O", 0.1108, 0.473, 0.5186], ["Ga", 0.4469, 0.6738, 0.0037], ["O", 0.3971, 0.8859, 0.4432], ["Ga", 0.1771, 0.5984, 0.4644], ["Ga", 0.2842, 0.9373, 0.0337], ["O", 0.4409, 0.6792, 0.8506], ["O", 0.7569, 0.8594, 0.1406], ["O", 0.7556, 0.9137, 0.7554], ["O", 0.3199, 0.6463, 0.4658], ["O", 0.1726, 0.2309, 0.1673], ["O", 0.0787, 0.7269, 0.4701], ["O", 0.0719, 0.8481, 0.7003], ["O", 0.1979, 0.4688, 0.1029], ["O", 0.6554, 0.1507, 0.7667], ["O", 0.6963, 0.7173, 0.6694], ["O", 0.3123, 0.6321, 0.0542], ["O", 0.5691, 0.3137, 0.5632], ["O", 0.484, 0.5451, 0.2474], ["Sc", 0.4627, 0.8482, 0.8171], ["Ga", 0.6191, 0.5733, 0.1653], ["O", 0.0865, 0.0836, 0.7388], ["Sc", 0.33, 0.8022, 0.5816], ["Ga", 0.98, 0.431, 0.4318], ["Ga", 0.7423, 0.1819, 0.3415], ["O", 0.9553, 0.5865, 0.1849], ["O", 0.7499, 0.1632, 0.5003], ["O", 0.0217, 0.3625, 0.2988], ["Sc", 0.5873, 0.8743, 0.0909], ["Sc", 0.024, 0.3398, 0.9157], ["O", 0.7504, 0.7759, 0.4448], ["O", 0.4767, 0.7773, 0.6528], ["O", 0.1364, 0.686, 0.8847], ["O", 0.4189, 0.8579, 0.0078], ["O", 0.5763, 0.1583, 0.3522], ["O", 0.9042, 0.5741, 0.416], ["O", 0.2357, 0.0049, 0.5615], ["O", 0.8302, 0.3598, 0.9565], ["O", 0.939, 0.9679, 0.8957], ["Ga", 0.736, 0.7635, 0.8177], ["Ga", 0.0308, 0.857, 0.5472], ["O", 0.504, 0.0113, 0.8183], ["O", 0.0363, 0.5147, 0.9357], ["Sc", 0.8643, 0.723, 0.127], ["O", 0.543, 0.6866, 0.4479], ["Ga", 0.2682, 0.2337, 0.0469], ["O", 0.2879, 0.4869, 0.8485], ["Ga", 0.9243, 0.8826, 0.7581], ["Ga", 0.7271, 0.3761, 0.5365], ["Ga", 0.7512, 0.6165, 0.4096], ["Ga", 0.5031, 0.3553, 0.9683], ["O", 0.6255, 0.8304, 0.9075], ["O", 0.7311, 0.4557, 0.14], ["O", 0.8316, 0.6216, 0.9873], ["O", 0.1692, 0.9149, 0.9271], ["O", 0.9861, 0.3803, 0.0926], ["Ga", 0.1262, 0.0977, 0.4511], ["O", 0.8897, 0.7362, 0.8081], ["Sc", 0.0027, 0.2248, 0.1683], ["O", 0.9478, 0.0043, 0.1332], ["Ga", 0.5436, 0.8434, 0.4187], ["Ga", 0.359, 0.0367, 0.4742], ["Sc", 0.4867, 0.1541, 0.7336]]}, "run_times": ["r²SCAN and HSE06 on the channel's crystal in our DFT code (8 atoms): 8 s on 16 vCPUs (Intel Xeon).", "melt, quench and vibrations of the glass with PET-MAD, 6 runs (125 atoms): 1,047 to 1,181 s each on 4 vCPUs (Intel Xeon).", "r²SCAN relaxation of the glass in our DFT code, 6 runs (125 atoms): 151 to 430 s each on 16 vCPUs (AMD EPYC, Intel Xeon).", "levels of the glass in our DFT code, once with HSE06 and twice with dielectric-dependent PBE0, 6 runs (125 atoms): 502 to 1,189 s each on 16 vCPUs (AMD EPYC, Intel Xeon).", "melt and quench of the insulator on the channel with PET-MAD, 10 runs (290 atoms): 743 to 1,878 s each on 16 vCPUs (AMD EPYC, Intel Xeon).", "r²SCAN relaxation of the stack in our DFT code, 10 runs (386 atoms): 214 to 629 s each on 16 vCPUs (AMD EPYC, Intel Xeon)."]}